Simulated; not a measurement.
{"kind": "the pinning of a ferroelectric domain wall by a point defect", "material": "AlN", "phase": "wurtzite (P6₃mc), whose non-polar parent has flat hexagonal layers. That phase is assumed, and needn't be the stable one, nor switch in practice", "condition": "on its own relaxed lattice", "wall": "180° wall on (21-30), an IDB* with a kink every 2½ cells, whose step moves those kinks", "defect": "Sc in place of Al paired with O in place of N, with a charge of +1", "site": "at (0.333, 0.667, 0) and (−0.333, 0.333, 0) of the non-polar parent's cell", "method": "Plane-wave PAW DFT at 0 K, with no applied field and no zero-point energy, in our DFT code, whose builds are named with the runs below. The main method is r²SCAN+rVV10, on whose forces the structures were relaxed. The periodic cell has 324 sites and two walls, and is 27 Å long. Its vectors are held at the clean cell's, midway through a step. The defect repeats every 8.2 Å along the wall, one to 123 Å², and every energy is for that area. A uniform background balances its charge, with no correction. Its images make a charged sheet, whose field can attract a wall that is more polarisable than a domain. One wall was put at 8 places, 1.0 Å apart. At each, the defect began on its own site, wherever the switching had carried that, and its diffusion wasn't searched. Deep in a domain the defect lies 8.6 Å or more from either wall. Each time DFT relaxed it, the learned potential PET-MAD then relaxed 11 shaken copies, and DFT tried the lowest other forms that it found, and those from the wall's other places, if any. A wall's stated distance leaves out any slide or lean of under a fifth of a step. At its lowest place, the host's moves and any empty site count from a clean cell whose wall lies only about there, which can shift them by 0.1 Å or more. A climbing elastic band joins each place to the next. It began on the clean wall's path, and on another too where PET-MAD found a lower one from other orders of the moving rows. The values in r²SCAN, PBEsol, LDA and HSE06 are single points on the main method's structures, stretched to each one's own lattice, which tend to agree better than separate relaxations would. Our DFT code's energies are on a shifted 2×2×1 k-mesh, at a cutoff of 540 eV (510 in HSE06). Its search for lower electronic states was on for each of those points, which were closed shells, without spin.", "numerical_checks": "For 55 cases in AlN, GaN and ZnO, a cell of 1.5 or 2 times the area, with longer columns, changed 54 bindings by 0.012 eV on average (7% of their mean size, and 0.15 eV at most, though some under 0.04 eV rose by half or more), and one by 0.22 eV, or 46% (GaN's N vacancy with a charge of +3, which took another form in the wider cell). But the barrier through the defect, less the clean wall's, fell in 46 of the 47 that have one, on average by about 100% of its mean size, and in nine enough to change its sign. For three defects in PbTiO₃, at 2.25 times the area, those two changes were 27% and 87%. For six at HfO₂'s Pbca wall, at twice the area, they were 7% and 104%, and for a charged vacancy the second changed sign. At another of HfO₂'s (010) walls three bindings fell by 8 to 38%, most for a charged vacancy that had held the wall partway through a step. So barriers, and such bindings, hold only for the cell that is named. Other walls of fluorites, and the niobates, hadn't been compared so. In 16 cases VASP's bindings on the same structures differed by 4% on average. Three times as many shaken copies changed none of 15 defects in AlN, HfO₂ and PbTiO₃ by over 1 meV, but shakes can miss a lower form altogether. Only fluorites can have had such starts, and the method says if they did. ", "series": ["The 180° wall on (21-30), an IDB* with a kink every 2½ cells, whose step moves those kinks, in AlN, on its own relaxed lattice, with a defect at (0.333, 0.667, 0) and (−0.333, 0.333, 0) of the non-polar parent's cell, in a supercell of 324 sites, changing the defect", "The 180° wall on (21-30), an IDB* with a kink every 2½ cells, whose step moves those kinks, in AlN, with Sc in place of Al paired with O in place of N, with a charge of +1, at (0.333, 0.667, 0) and (−0.333, 0.333, 0) of the non-polar parent's cell, changing the cell's width"], "lab_check": "No measured barrier or binding energy was found, nor any directly measured wall energy, so those are unchecked. The main method met five of six marks on walls' structure and gap, which were set beforehand. At GaN's (10-10) wall one domain's Ga layers lie 7.5 pm along c from the other's N layers, against a measured 8 ± 1 (7% less), and the wall expands by 4.7 pm, against 0 ± 4, which is the miss (1.7% of the planes' spacing; Labat et al., doi:10.1021/acsnano.5b03857). That plane is lower than (11-20), as is seen. The gap there is unchanged within 0.4%, where luminescence suggests a fall of 0.55% (arXiv:1607.04036). That met its mark only barely, so small changes of a gap shouldn't be trusted. In GaN with 31% Sc, the steps between facing columns are 2% larger for the metals, and 15% smaller for N, than those imaged in a film that its authors modelled at that share (arXiv:2312.08645).", "frame": "The wall lies in the xy plane, with the domain A above it and B below, and a step moves it upwards, so that B grows. From the non-polar parent, A's cations are shifted against its anions towards +x, and B's towards −x, and at a 90° wall both towards +z as well. A row is a line of atoms along x.", "meanings": "The binding energy is how far the lowest of the wall's places lies below the defect deep in the domain that it prefers. It's about zero or negative for a defect that repels the wall. The highest climb is the largest rise from any place to a later one as the wall passes, where steps beyond those calculated are taken to have the clean barrier.", "binding_energy_eV": {"r²SCAN+rVV10": 0.209, "r²SCAN": 0.199, "PBEsol": 0.218, "LDA": 0.227, "HSE06": 0.211}, "energy_deep_in_B_less_that_deep_in_A_eV": {"r²SCAN+rVV10": 0.0, "r²SCAN": 0.0, "PBEsol": 0.0, "LDA": 0.0, "HSE06": 0.0}, "clean_wall's_barrier_eV": {"r²SCAN+rVV10": 1.518, "r²SCAN": 1.519, "PBEsol": 1.397, "LDA": 1.448, "HSE06": 1.497}, "highest_climb_to_pass_the_defect_upwards_and_downwards_eV": {"r²SCAN+rVV10": [1.793, 1.727], "r²SCAN": [1.784, 1.718], "PBEsol": [1.661, 1.614], "LDA": [1.724, 1.675], "HSE06": [1.766, 1.708]}, "agreement": "The methods agree on the sign of the defect's binding energy to the wall, and span 12% of the largest value. The methods agree on the sign of the highest climb to pass the defect, in the harder direction, less the clean wall's barrier, and span 4% of the largest value.", "as_the_wall_passes": {"states": ["defect deep in A", "wall 3.6 Å below the pair's middle", "top of band 1", "wall 2.5 Å below the pair's middle", "top of band 2", "wall 1.5 Å below the pair's middle", "top of band 3", "wall 0.5 Å below the pair's middle", "top of band 4", "wall 0.5 Å above the pair's middle", "top of band 5", "wall 1.5 Å above the pair's middle", "top of band 6", "wall 2.5 Å above the pair's middle", "top of band 7", "wall 3.6 Å above the pair's middle", "defect deep in B"], "energies_eV": {"r²SCAN+rVV10": [0.0, 0.034, 1.496, 0.03, 1.395, -0.071, 1.063, -0.204, 1.239, -0.209, 0.988, -0.124, 1.395, 0.039, 1.584, 0.034, 0.0], "r²SCAN": [0.0, 0.034, 1.495, 0.031, 1.392, -0.071, 1.081, -0.194, 1.248, -0.199, 1.001, -0.115, 1.403, 0.039, 1.585, 0.033, 0.0], "PBEsol": [0.0, 0.032, 1.383, 0.03, 1.279, -0.081, 0.942, -0.206, 1.123, -0.218, 0.886, -0.14, 1.256, 0.023, 1.444, 0.023, 0.0], "LDA": [0.0, 0.032, 1.431, 0.03, 1.327, -0.079, 0.987, -0.216, 1.16, -0.227, 0.912, -0.149, 1.294, 0.026, 1.497, 0.025, 0.0], "HSE06": [0.0, 0.034, 1.477, 0.033, 1.364, -0.084, 1.032, -0.206, 1.218, -0.211, 0.972, -0.126, 1.375, 0.032, 1.555, 0.028, 0.0]}}, "in_r²SCAN+rVV10": {"clean_wall_energy_mJ_per_m2": 292, "single_domain": {"lattice_Å": {"a": 3.104, "c": 4.973}, "change_of_polarisation_as_the_wall_passes_by_Berry_phases_µC_per_cm2": 269.7}, "deep_in_A": {"Sc in place of Al": {"distances_to_the_nearest_counter_ions_Å": [2.01, 2.02, 2.05, 2.09, 2.89], "Bader_charge": 1.9}, "O in place of N": {"distances_to_the_nearest_counter_ions_Å": [1.9, 1.9, 1.93, 2.09, 3.21], "Bader_charge": -1.72}, "from_the_first_part_to_the_second_Å": [-0.59, -0.65, -1.9], "furthest_move_of_a_host_atom": "N, by 0.16 Å"}, "deep_in_B": {"Sc in place of Al": {"distances_to_the_nearest_counter_ions_Å": [2.01, 2.02, 2.05, 2.09, 2.89], "Bader_charge": 1.9}, "O in place of N": {"distances_to_the_nearest_counter_ions_Å": [1.9, 1.9, 1.93, 2.09, 3.21], "Bader_charge": -1.72}, "from_the_first_part_to_the_second_Å": [0.59, -0.65, -1.9], "furthest_move_of_a_host_atom": "N, by 0.16 Å"}, "at_the_lowest_of_the_wall's_places": {"Sc in place of Al": {"distances_to_the_nearest_counter_ions_Å": [1.99, 2.0, 2.09, 2.11, 2.72], "Bader_charge": 1.91}, "O in place of N": {"distances_to_the_nearest_counter_ions_Å": [1.86, 1.87, 1.99, 2.09, 3.14], "Bader_charge": -1.72}, "from_the_first_part_to_the_second_Å": [0.18, -0.66, -1.98], "furthest_move_of_a_host_atom": "N, by 0.17 Å"}}, "from_the_last_filled_level_to_the_first_empty_one_on_the_k-mesh_deep_in_A_deep_in_B_and_at_the_lowest_place_eV": {"about": "The charged sheet bends the bands across this cell, which can narrow these by 1 eV or more, and in a squat cell its images can widen them. So they're neither the crystal's gap nor a lone defect's level.", "r²SCAN+rVV10": [4.38, 4.38, 4.04], "HSE06": [5.4, 5.4, 5.05], "with_the_walls_and_no_defect": {"r²SCAN+rVV10": 5.4, "HSE06": 6.16}}, "structure_in_r²SCAN+rVV10": {"about": "The atoms within 3.9 Å of the first-named part of the defect at the lowest of the wall's places, in Å from it.", "atoms": ["Sc 0.000 0.000 0.000", "N -0.389 1.907 0.418", "N -0.415 -1.258 1.505", "O 0.181 -0.660 -1.977", "N 2.109 -0.015 -0.010", "N -2.719 0.007 0.020", "Al 2.160 -0.600 -1.765", "Al -2.304 1.811 0.399", "Al -2.289 -1.206 1.433", "Al 0.217 -2.951 1.112", "Al 0.233 2.371 2.104", "Al 0.227 -0.593 3.135", "Al 2.684 1.730 0.381", "Al -0.471 3.023 -1.060", "Al -0.465 -2.402 -2.128", "Al 2.702 -1.181 1.369", "Al -0.460 0.620 -3.179", "Al -2.950 -0.591 -1.767", "N 0.121 -3.451 -0.727", "N 0.131 2.329 -2.715", "N -0.369 1.171 3.422", "N 2.119 2.345 2.057", "N 2.121 -0.585 3.066", "N 2.129 -2.933 1.065", "N -2.326 -2.324 -2.064", "N -2.324 0.588 -3.072"]}, "run_times": ["r²SCAN+rVV10 relaxation of the unit cell in our DFT code, with starts or steps proposed by the learned potential PET-MAD, and its Berry phases (4 atoms): 26 s on 8 vCPUs (AMD EPYC).", "r²SCAN+rVV10 relaxations and elastic bands of a clean wall in our DFT code, with starts or steps proposed by the learned potential PET-MAD (108 atoms): 710 s on 8 vCPUs (AMD EPYC).", "r²SCAN+rVV10 single points in our DFT code, with a search for lower electronic states (108 atoms): 142 s on 8 vCPUs (AMD EPYC).", "r²SCAN+rVV10 relaxations and elastic bands of the clean wall in the defect's cell, in our DFT code, with starts or steps proposed by the learned potential PET-MAD (324 atoms): 7,435 s on 16 vCPUs (AMD EPYC).", "r²SCAN+rVV10 relaxations of the defect with the wall at one place, in our DFT code, with starts or steps proposed by the learned potential PET-MAD, 10 runs (324 atoms): 225 to 616 s each on 16 vCPUs (AMD EPYC, AMD EPYC 9755, Intel Xeon, Intel Xeon 6975P-C).", "r²SCAN+rVV10 relaxations in our DFT code, where the defect's forms at the wall's places differed, from each other's: 9 s on 16 vCPUs (AMD EPYC).", "r²SCAN+rVV10 elastic bands of one step of the wall, in our DFT code, with starts or steps proposed by the learned potential PET-MAD, 7 runs (324 atoms): 1,720 to 4,485 s each on 16 vCPUs (AMD EPYC, Intel Xeon).", "r²SCAN+rVV10 single points in our DFT code, with a search for lower electronic states, 2 runs (324 atoms): 766 to 3,159 s each on 16 vCPUs (AMD EPYC, Intel Xeon).", "r²SCAN relaxation of the unit cell in our DFT code, with starts or steps proposed by the learned potential PET-MAD, and its Berry phases (4 atoms): 22 s on 8 vCPUs (AMD EPYC).", "r²SCAN single points in our DFT code, with a search for lower electronic states, 2 runs (324 atoms): 575 to 1,881 s each on 16 vCPUs (AMD EPYC).", "PBEsol relaxation of the unit cell in our DFT code, with starts or steps proposed by the learned potential PET-MAD, and its Berry phases (4 atoms): 20 s on 8 vCPUs (AMD EPYC).", "PBEsol single points in our DFT code, with a search for lower electronic states, 2 runs (324 atoms): 520 to 671 s each on 16 vCPUs (AMD EPYC).", "LDA relaxation of the unit cell in our DFT code, with starts or steps proposed by the learned potential PET-MAD, and its Berry phases (4 atoms): 17 s on 8 vCPUs (AMD EPYC).", "LDA single points in our DFT code, with a search for lower electronic states, 2 runs (324 atoms): 422 to 1,463 s each on 16 vCPUs (AMD EPYC, AMD EPYC 9755).", "HSE06 relaxation of the unit cell in our DFT code, with starts or steps proposed by the learned potential PET-MAD (4 atoms): 19 s on 8 vCPUs (AMD EPYC).", "HSE06 single points in our DFT code, with a search for lower electronic states (324 atoms): 206 s on one H200.", "HSE06 single points in our DFT code, with a search for lower electronic states (324 atoms): 19,307 s on 16 vCPUs (AMD EPYC)."]}